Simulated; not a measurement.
{"formula": "Bi3(TeO6)(BO3)", "space_group": "P6_3", "property": "relaxed structure and ground state", "method": {"name": "LAK", "program": "VASP 6.6.1", "in_general": "The crystal is relaxed with density functional theory in VASP, a plane-wave PAW code, using LAK, a meta-GGA functional, with spin. DFT starts from a learned potential's guess (PET-MAD or PET-OMat) where that lies near the starting structure, and from the starting structure too where the guess goes far. A few collinear magnetic orders are tried wherever a moment survives, and the relaxation keeps the starting symmetry unless such an order lowers it. All this is at 0 K, for perfectly ordered crystals, without zero-point energy, spin–orbit coupling, a Hubbard U or long-range dispersion forces. VASP gives the energies, forces and stresses, and our own optimiser moves the atoms and the cell, with the stress corrected for the finite cutoff.", "caveats": ["Spin–orbit coupling, which is left out, may narrow this gap. In our tests on 266 insulators with bismuth, pooled over methods from PBE and r²SCAN to hybrids and G₀W₀, it took 0.45 eV off the gap in the median, and up to 1.7."]}, "values": {"volume_Å3_per_atom": 14.51, "density_g_per_cm3": 7.43, "formation_energy_eV_per_atom": -1.592, "band_gap_eV": 3.49, "least_direct_gap_eV": 3.59, "magnetic_order": "none"}, "structure": {"cell": {"a": 8.881, "c": 5.95}, "sites": [["Bi", "6c", 0.0482, 0.3471, 0], ["B", "2a", 0, 0, 0.1849], ["Te", "2b", "1/3", "2/3", 0.5235], ["O", "6c", 0.0818, 0.1787, 0.6805], ["O", "6c", 0.1269, 0.5847, 0.7099], ["O", "6c", 0.2143, 0.7527, 0.3382]], "relaxed_in": "LAK", "starting_structure": "a measured one from the Crystallography Open Database", "before_relaxation": {"space_group": "P6_3", "cell": {"a": 8.751, "c": 5.898}, "sites": [["Bi", "6c", 0.0479, 0.3462, 0], ["B", "2a", 0, 0, 0.1819], ["Te", "2b", "1/3", "2/3", 0.5256], ["O", "6c", 0.0804, 0.1813, 0.6736], ["O", "6c", 0.126, 0.5853, 0.7111], ["O", "6c", 0.2135, 0.7536, 0.339]]}}, "measured": ["Measured at an unlisted temperature: a = 8.751 Å and c = 5.898 Å (Xia et al., Journal of the American Chemical Society, 2016; COD 4125285). The relaxed volume is 3.9% larger. In the measured cell, the relaxed fractional coordinates put every atom within 0.05 Å of its measured place."], "notes_on_the_results": {"notes": ["Relaxed Bi₃(TeO₆)(BO₃): space group P6_3, 28 atoms in the primitive cell, 14.51 Å³ per atom, 7.43 g/cm³", "Neighbours: Bi has 6 O at 2.25 to 2.54 Å. B has 3 O at 1.38 Å. Te has 6 O (3 at 1.93 and 3 at 1.95 Å) [TeO₆ octahedron, angles 83 to 97°]. O1 has 1 B at 1.38 Å and 2 Bi at 2.31 and 2.53 Å. O2 has 1 Te at 1.95 Å and 2 Bi at 2.30 and 2.54 Å. O3 has 1 Te at 1.93 Å and 2 Bi at 2.25 and 2.53 Å.", "Formation energy: −1.592 eV per atom, from rhombohedral Bi (space group R-3m), α-rhombohedral B (space group R-3m), trigonal Te (space group P3_121) and O₂ molecules.", "Magnetism: no moments survive from a start with parallel spins.", "Band gap (LAK): 3.49 eV, indirect, from a point near k = (0, 0, 0.17) to Γ. At their nearest, the two edges' k-points lie 0.18 Å⁻¹ apart. The least direct gap is 3.59 eV, at a point near k = (0, 0, 0.09). Spin–orbit coupling, which is left out, may narrow this gap. In our tests on 266 insulators with bismuth, pooled over methods from PBE and r²SCAN to hybrids and G₀W₀, it took 0.45 eV off the gap in the median, and up to 1.7. Here k is in the reciprocal axes of the conventional cell."]}, "run_times": {"this_calculation": ["VASP, LAK single point (28 atoms, 3×3×3 k-mesh, spin-polarised, light settings): 7.8 min on 4 vCPUs (Intel Xeon).", "VASP, LAK single point (28 atoms, 80 k-points): 4.3 min on 16 vCPUs (AMD EPYC).", "The learned potential PET-OMat, finite-difference Hessian to precondition DFT's relaxation (28 atoms): 17 s on 4 vCPUs (AMD EPYC).", "VASP, LAK relaxation (28 atoms, 3×3×3 k-mesh, 4 steps): 5.3 min on 16 vCPUs (Intel Xeon).", "VASP, LAK single point with band energies (28 atoms, 36 k-points, bands at 63 k-points): 13 min on 16 vCPUs (Intel Xeon).", "Together these used 6.7 vCPU-hours."]}}